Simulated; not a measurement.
{"formula": "C13H15FN2O3", "space_group": "P-1", "property": "band gap", "method": {"name": "HSE06, without phonons or spin–orbit coupling, but for the values that name the coupling", "program": "dft", "known_error": ""}, "notes": ["Coordinates of k are in the reciprocal axes of the conventional cell."], "values": {"band_gap_eV": 3.46, "gap_type": "direct", "valence_top_at": "zone-boundary point k = (0.5, 0.5, 0.5)", "conduction_bottom_at": "zone-boundary point k = (0.5, 0.5, 0.5)", "least_direct_gap_eV": 3.46, "band_gap_with_spin_orbit_eV": 3.46}, "structure": {"cell": {"a": 6.533, "b": 7.855, "c": 12.06, "alpha": 78.7, "beta": 80.45, "gamma": 80.96}, "sites": [["C", "2i", 0.0065, 0.1485, 0.3211], ["C", "2i", 0.038, 0.8804, 0.7818], ["C", "2i", 0.1121, 0.1429, 0.1226], ["C", "2i", 0.1515, 0.3991, 0.824], ["C", "2i", 0.1977, 0.1941, 0.3325], ["C", "2i", 0.2, 0.3587, 0.6179], ["C", "2i", 0.2619, 0.4341, 0.9175], ["C", "2i", 0.3057, 0.1898, 0.1315], ["C", "2i", 0.3025, 0.3893, 0.714], ["C", "2i", 0.3482, 0.212, 0.2371], ["C", "2i", 0.4014, 0.7012, 0.1683], ["C", "2i", 0.5038, 0.7398, 0.264], ["C", "2i", 0.4804, 0.1992, 0.0335], ["H", "2i", 0.0216, 0.5025, 0.8074], ["H", "2i", 0.0795, 0.1207, 0.0418], ["H", "2i", 0.0876, 0.2744, 0.8511], ["H", "2i", 0.0659, 0.4582, 0.6027], ["H", "2i", 0.1875, 0.9172, 0.7885], ["H", "2i", 0.1584, 0.4329, 0.9981], ["H", "2i", 0.2292, 0.2114, 0.4145], ["H", "2i", 0.1467, 0.23, 0.6379], ["H", "2i", 0.2729, 0.8019, 0.1469], ["H", "2i", 0.3131, 0.5643, 0.8928], ["H", "2i", 0.3409, 0.5748, 0.1944], ["H", "2i", 0.3131, 0.3642, 0.54], ["H", "2i", 0.3922, 0.7369, 0.3423], ["H", "2i", 0.4996, 0.2434, 0.2453], ["H", "2i", 0.5504, 0.8713, 0.24], ["O", "2i", 0.1236, 0.8158, 0.4943], ["O", "2i", 0.3121, 0.9294, 0.5853], ["O", "2i", 0.3501, 0.8916, 0.9525], ["N", "2i", 0.1549, 0.8672, 0.5792], ["N", "2i", 0.4455, 0.3054, 0.9343], ["F", "2i", 0.3719, 0.5588, 0.6785]], "relaxed_in": "r²SCAN+rVV10", "starting_structure": "a measured one from the Crystallography Open Database"}, "ground_state": {"method": "r²SCAN+rVV10", "program": "dft", "energy_above_hull_meV_per_atom": 284, "band_gap_eV": 2.47, "magnetic_order": "none"}, "notes_on_the_results": {"notes": ["Spin–orbit coupling doesn't change the gap in r²SCAN on this structure, and so is taken not to change HSE06's.", "The remaining notes are on the crystal's structure and ground state.", "Its volume ends 8% smaller than in the measured structure from which it began. The calculation leaves out thermal and zero-point expansion."]}, "run_times": {"this_property": ["HSE06 single point with band energies (68 atoms, 18 k-points, bands at 6 k-points): 46 s on 32 vCPUs (Intel Xeon).", "r²SCAN single point, 2 runs (68 atoms): 12 s (18 k-points) and 26 s (80 k-points) on 16 vCPUs (Intel Xeon).", "r²SCAN single point with band energies, 2 runs (68 atoms, 18 k-points): 14 s (bands at 53 k-points) and 20 s (bands at 105 k-points) on 16 vCPUs (AMD EPYC).", "r²SCAN+SOC single point with band energies (68 atoms, 18 k-points, with a search for the band edges over many further k-points): 31 s on 16 vCPUs (Intel Xeon).", "Together these used 52 vCPU-minutes.", "Of these, the runs added for a study of the band edges with spin–orbit coupling (methods run: r²SCAN, r²SCAN+SOC) used 27 vCPU-minutes.", "A calculation may also rest on runs that weren't added for it."]}}